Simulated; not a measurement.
{"formula": "Cu3TaS4", "space_group": "P-43m", "property": "point defect", "of": {"defect": "Cl on S's site"}, "method": {"name": "HSE06 supercell at one k-point, with the atoms held where r²SCAN left them after a search in PBEsol, and corrected for its size", "program": "VASP 6.6.1, with our DFT code for the band gap and the permittivities, and pydefect 0.10.1 for the correction"}, "notes": ["Only the nearest neighbours are listed, so longer bonds may be left out.", "The remaining notes are on the crystal's structure and ground state.", "r²SCAN puts Cu's and Ag's filled d levels too high, so such a compound's gap is typically 0.6 to 1.1 eV too narrow, and can close."], "caution": "Some of these results are doubtful; see the notes after them.", "structure": {"cell": {"a": 5.493}, "sites": [["Cu", "3c", 0, 0.5, 0.5], ["Ta", "1b", 0.5, 0.5, 0.5], ["S", "4e", 0.2576, 0.2576, 0.2576]], "relaxed_in": "r²SCAN", "starting_structure": "a calculated one from the Materials Project"}, "values": {"host_band_gap_eV": 2.92, "stable_charges": [1, 0, -1], "transition_levels": [{"charges": "+1/0", "above_valence_band_eV": 1.9, "below_conduction_band_eV": 1.02}, {"charges": "0/-1", "above_valence_band_eV": 2.74, "below_conduction_band_eV": 0.18}]}, "ground_state": {"method": "r²SCAN", "program": "our DFT code", "energy_above_hull_meV_per_atom": 0, "magnetic_order": "none"}, "notes_on_the_results": {"notes": ["Charges from +1 to −1 were calculated, in a supercell of 48 atoms whose images lie 9.5 Å apart. There, at one mean-value k-point, away from Γ, VASP relaxed 13 defect structures with PBEsol, and then, with r²SCAN, the best at each charge that the defect held. A relaxation stops, often at its first step in the second functional, once it is predicted to gain under 4 meV more in the first or 8 meV in the second, and that gain is counted. One that runs out of steps may have up to 50 meV left. The size correction (after Kumagai and Oba) uses a static permittivity of 6.1.", "VASP then ran HSE06 on three of the defect's structures and on the perfect cell, with the atoms held. Those are the states that were stable in r²SCAN or might become so, and the hybrid hasn't tested any other charge. The valence-band top is the perfect cell's highest level, moved by r²SCAN's step from its k-point to the true top, and the gap of 2.9 eV is HSE06's by our DFT code. These values leave out spin–orbit coupling, which narrows the ground state's gap by 0.05 eV.", "As the Fermi level rises through the gap, the defect's charge goes from +1 to 0, then −1. (+1/0) lies 1.90 eV above the valence-band top and 1.02 eV below the conduction-band bottom. (0/−1) lies 2.74 eV above the valence-band top and 0.18 eV below the conduction-band bottom.", "Counting from the valence-band top, the study from r²SCAN's energies, in the same gap, has (+1/0) at 1.93 eV; (0/−1) at 2.65 eV.", "At a charge of +1, it has 1 Ta at 2.34 Å and 3 Cu at 2.70 to 2.74 Å, where S had 1 Ta at 2.31 Å and 3 Cu at 2.36 Å. At a charge of 0, with one unpaired electron and 67% of the atoms' spin on one Ta, it has 1 Ta at 2.43 Å and 2 Cu at 2.45 to 2.49 Å, where S had 1 Ta at 2.31 Å and 3 Cu at 2.36 Å (of which 1 Cu is now 3.22 Å away), and lies 0.5 Å off the site. At a charge of −1, it has 2 Cu at 2.38 Å and 1 Ta at 2.58 Å, where S had 1 Ta at 2.31 Å and 3 Cu at 2.36 Å (of which 1 Cu is now 3.14 Å away), and lies 0.7 Å off the site.", "HSE06 often makes so wide a gap too narrow, by a few tenths of an eV or, in the widest, by over 2 eV, so levels may lie further from one edge or both than is given, and one just inside the true gap may be missed."], "on_the_method": {"known_error": "Twenty donors' levels were 0.13 eV from measured ones on average, but the eight deeper than 0.1 eV were 0.3 off and the worst 1.2."}}, "run_times": {"this_property": ["Our DFT code, r²SCAN single point (8 atoms, 54 k-points): 5 s on 4 vCPUs (AMD EPYC 9R45).", "Our DFT code, HSE06 single point with band energies (8 atoms, 54 k-points, bands at 4 k-points): 18 s on 16 vCPUs (AMD EPYC).", "Our DFT code, r²SCAN single point with band energies (8 atoms, 108 k-points, bands at 4 k-points): 3 s on 4 vCPUs (AMD EPYC).", "Our DFT code, r²SCAN DFPT Γ-point phonons, permittivity and Born charges with their ground state (8 atoms, 5×5×5 k-mesh, further k-points of its own for the field's response): 19 s on 16 vCPUs (AMD EPYC).", "pydefect, finite-size charge corrections, 15 runs: 2 to 3 s each on 4 vCPUs, summing to 31 s.", "Its runs, timed or not, include those on the perfect crystal, and the semilocal search for the defect's structures."]}}